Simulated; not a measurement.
{"formula": "Li4FePo3O12", "space_group": "P2", "property": "magnetic ground state among collinear orders", "method": {"name": "r²SCAN", "program": "dft", "known_error": "On insulators without a U in our tests, it told rightly whether a magnet has a net moment or is an antiferromagnet in 124 of 135, missed measured ordered moments by 0.4 μB on average, and gave an order to 9 of 22 that really have none."}, "notes": ["The moments are spins alone, and a site's is that within a sphere whose radius is about 0.4 of its atom's shortest bond.", "A label such as Po3 counts that element's sites, in the structure's order.", "Nearly all the compounds of Po from which the hull is built are copies of like elements' compounds, so a missing competing phase is likelier than usual.", "The ground state leaves out spin–orbit coupling, which may narrow or close its gap.", "Without spin–orbit coupling, the gap in r²SCAN of a compound of Pb, Bi or Po can be far wider than the real one, as it is in PbTe and Bi₂Te₃."], "caution": "Some of these results are doubtful; see the notes after them.", "values": {"magnetic_order": "antiferromagnetic", "kind_of_order_is_decided_in_this_method": true, "net_moment_μB_per_formula_unit": 0.0, "site_moments_μB": {"Fe": [3.84, -3.84], "Po3": [0.08, -0.08], "O1": [0.05, -0.05], "O2": [0.1, -0.1], "O3": [0.13, -0.13], "O4": [0.09, -0.09], "O5": [0.03, -0.03], "O6": [0.12, -0.12]}, "list_of_orders": [{"order": "the ground state's order (spins opposed in all of the Fe–Fe pairs at 5.03 Å, all at 5.31 Å and all at 8.88 Å)", "energy_meV_per_magnetic_atom": -11.0}, {"order": "spins opposed in all of the Fe–Fe pairs at 5.03 Å, all at 5.31 Å and none at 8.88 Å", "energy_meV_per_magnetic_atom": -4.4}, {"order": "parallel spins", "energy_meV_per_magnetic_atom": 0}, {"order": "spins opposed in none of the Fe–Fe pairs at 5.03 Å, none at 5.31 Å and all at 8.88 Å", "energy_meV_per_magnetic_atom": 2.2}]}, "structure": {"cell": {"a": 5.035, "b": 8.867, "c": 5.319, "beta": 92.14}, "sites": [["Li", "1a", 0, 0, 0], ["Li", "1b", 0, 0.4106, 0.5], ["Li", "1c", 0.5, 0.8484, 0], ["Li", "1d", 0.5, 0.5273, 0.5], ["Fe", "1a", 0, 0.606, 0], ["Po", "1b", 0, 0.7802, 0.5], ["Po", "1c", 0.5, 0.3163, 0], ["Po", "1d", 0.5, 0.1005, 0.5], ["O", "2e", 0.2033, 0.7836, 0.1818], ["O", "2e", 0.2067, 0.6135, 0.6854], ["O", "2e", 0.2405, 0.9426, 0.6795], ["O", "2e", 0.2533, 0.4631, 0.164], ["O", "2e", 0.2844, 0.2849, 0.6663], ["O", "2e", 0.2813, 0.1357, 0.1572]], "relaxed_in": "r²SCAN", "starting_structure": "a guess, made by putting other elements into another crystal's structure, with its cell estimated from like compounds, by learned potentials and a fit to DFT's volumes"}, "ground_state": {"method": "r²SCAN", "program": "dft", "energy_above_hull_meV_per_atom": 122}, "notes_on_the_results": {"notes": ["By their coarse meshes of k-points, the list's energies can be several meV off.", "Another structure of this formula, one built by analogy with a form of Li₄FeTe₃O₁₂, in space group P1, lies 13 meV per atom below the crystal.", "Spins are opposed in all of the Fe–Fe pairs at 5.03 Å and in all at 5.32 Å. The spins form alternating (1 1 −1) layers, 3.4 Å apart.", "This is the lowest state found from nine collinear starts. The list's distances and energies, per Fe, are from rougher runs with fewer k-points, on the structure relaxed from parallel spins. With the two compared states relaxed and with the full k-points, this state lies 13.4 meV per Fe below parallel spins. The list leaves out further states, from +64 up. In the list, the state at 0 is a metal.", "Its bands and formation energy have no values with spin–orbit coupling, since the run with it ended with other moments than the run without, which may or may not be the coupling's doing.", "The sizes of their spin moments in μB with the coupling, and in brackets without it, are: Fe 1.11 (3.84)."]}}